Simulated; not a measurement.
{"formula": "Na2CuCrF7", "space_group": "Pnma", "property": "relaxed structure and formation energy", "method": {"name": "r²SCAN+U (U = 3 eV on Cu and 1 eV on Cr)", "program": "dft", "known_error": "On oxides, oxysalts and halides of mono- and divalent Cu in our tests, each left out of the fit of its elements' energies, it missed measured formation enthalpies by 0.02 eV per atom on average. Its competing phases and elements may have used any of our builds. Put on one zero, their energies agreed within 0.13 meV per atom in nine of ten, but about one magnetic run in fifty ended in another state."}, "notes": ["A learned potential took the relaxation's first steps, and DFT finished it. No distortion of lower symmetry was looked for, except any that an order of spins or orbitals brings, so the crystal may be unstable against one.", "The hull is built from a list of measured and predicted phases of these elements, in the same method. Most of those were relaxed by a learned potential and then loosely by DFT, which in a few left the potential's cell as it was.", "The energies of the metals with a U, and of O₂, F₂ and Cl₂, each have a shift that is fitted to measured formation enthalpies.", "In our tests on fluorides of Cr and Co, the method favoured the metal's higher valence by about 0.2 eV per metal atom, which bears on the energy above the hull.", "A label such as Na1 counts that element's sites, in the structure's order.", "The formation energy is relative to bcc Na, Cu's fitted energy, Cr's fitted energy and F₂'s fitted energy.", "Our list of phases has no other structure of this formula, so none was compared.", "Its gap is called direct or indirect in the zone of the magnetic cell, which is twice as large as the crystal's primitive cell and folds its bands.", "In our tests on five chlorides and bromides, the gap in r²SCAN with a U was up to 1.5 eV too narrow. We have tested no fluoride, whose gap may be several eV too narrow.", "r²SCAN+U can choose the wrong magnetic order, or give one to a crystal that really has none."], "caution": "Some of these results are doubtful; see the notes after them.", "values": {"formation_energy_eV_per_atom": -2.747, "energy_above_hull_meV_per_atom": 6, "band_gap_eV": 2.27, "gap_is_direct": true, "least_direct_gap_eV": 2.27, "density_g_per_cm3": 3.57, "volume_Å3_per_atom": 12.44, "magnetic_order": "antiferromagnetic", "kind_of_order_is_decided_in_this_method": true, "net_moment_μB_per_formula_unit": 0.0, "dimensions_of_bonding": 3, "is_polar": false, "nearest_neighbours_Å": {"Cr–F": 1.9, "Cu–F": 1.9, "Na–F": 2.23}, "neighbours": {"Na1": "8 F (6 at 2.37 to 2.55 and 2 at 3.06 Å) [2 more F at 3.53 Å]", "Na2": "8 F (7 at 2.23 to 2.65 and 1 at 3.04 Å) [distorted NaF₈ hexagonal bipyramid]", "Cu": "6 F (2 at 1.90, 2 at 1.93 and 2 at 2.17 Å) [CuF₆ octahedron, uneven bonds, angles 83 to 97°]", "Cr": "6 F (2 at 1.90, 2 at 1.91 and 2 at 1.93 Å) [CrF₆ octahedron, angles 84 to 97°]", "F1": "2 Cu at 1.90 Å (136° apart) and 2 Na at 2.65 and 3.04 Å", "F2": "1 Cr at 1.93 Å and 3 Na (1 at 2.23 and 2 at 2.37 Å)", "F3": "1 Cr at 1.93 Å and 3 Na (1 at 2.24 and 2 at 2.55 Å)", "F4": "1 Cr at 1.90 Å, 1 Cu at 2.17 Å and 2 Na at 2.40 and 2.53 Å", "F5": "1 Cr at 1.91 Å, 1 Cu at 1.93 Å (Cr–F–Cu 140°) and 2 Na at 2.39 and 3.06 Å"}, "shortest_distances_of_other_pairs_Å": {"Na–Cr": 3.43, "Na–Cu": 3.51, "Na–Na": 3.52, "Cu–Cu": 3.52, "Cu–Cr": 3.61}, "lowest_mixture_of_other_formulas": [{"formula": "Na3CrF6", "space_group": "P2_1/c", "share_of_atoms": 0.455, "formation_energy_eV_per_atom": -3.083, "structure_is_from": "the Materials Project"}, {"formula": "CuF2", "space_group": "P2_1/c", "share_of_atoms": 0.273, "formation_energy_eV_per_atom": -1.878, "structure_is_from": "the Materials Project"}, {"formula": "NaCrF4", "space_group": "P2_1/c", "share_of_atoms": 0.273, "formation_energy_eV_per_atom": -3.074, "structure_is_from": "the Materials Project"}], "energy_above_that_mixture_meV_per_atom": 6}, "structure": {"cell": {"a": 10.325, "b": 7.043, "c": 7.525}, "sites": [["Na", "4a", 0, 0, 0], ["Na", "4c", 0.2474, 0.25, 0.2813], ["Cu", "4b", 0, 0, 0.5], ["Cr", "4c", 0.2376, 0.25, 0.7852], ["F", "4c", 0.0076, 0.25, 0.407], ["F", "4c", 0.1535, 0.25, 0.0148], ["F", "4c", 0.3265, 0.25, 0.5589], ["F", "8d", 0.1211, 0.0488, 0.731], ["F", "8d", 0.1483, 0.5473, 0.3495]], "relaxed_in": "r²SCAN+U (U = 3 eV on Cu and 1 eV on Cr)", "before_relaxation": {"source": "a calculated one from the Materials Project", "space_group": "Pnma", "cell": {"a": 10.49, "b": 7.202, "c": 7.644}, "sites": [["Na", "4a", 0, 0, 0], ["Na", "4c", 0.247, 0.25, 0.2744], ["Cu", "4b", 0, 0, 0.5], ["Cr", "4c", 0.2418, 0.25, 0.7774], ["F", "4c", 0.0062, 0.25, 0.4057], ["F", "4c", 0.1559, 0.25, 0.007], ["F", "4c", 0.3299, 0.25, 0.5497], ["F", "8d", 0.1269, 0.0477, 0.724], ["F", "8d", 0.1414, 0.5482, 0.3406]]}}, "notes_on_the_results": {"notes": ["Through its 8 F, Na1 shares edges with 6 Na, 2 Cu and 4 Cr. Through its 8 F, Na2 shares edges with 4 Na, 4 Cu and 2 Cr, and corners with 2 Na and 2 Cr. Through its 6 F, Cu shares edges with 6 Na, and corners with 2 Cu (Cu–F–Cu 136°) and 4 Cr. Through its 6 F, Cr shares edges with 6 Na, and corners with 2 Na and 4 Cu.", "The relaxed crystal is itself among the listed phases, one from the Materials Project, and the Materials Project or the COD lists a sample in its space group.", "In its magnetic order, a distortion shifts atoms by up to 0.01 Å, which is averaged out in the structure that is given.", "Occupations of the d shells' natural orbitals, out of 1 for each spin, with U = 1 eV on Cr and 3 eV on Cu: Cu, majority 1.00 × 2, 0.99 × 3 and minority 1.00 × 3, 0.99, 0.20; Cr, majority 0.98, 0.97 × 2, 0.24 × 2 and minority 0.20 × 2, 0.09 × 2, 0.08.", "The electrons with a U may settle in several states, and this is the lowest that a search found in this cell."]}, "run_times": {"relaxation_and_ground_state": ["The learned potential PET-OMat, first guess at the structure, which DFT may not use (44 atoms): 15 s on 4 vCPUs (AMD EPYC).", "r²SCAN+U single point, 25 runs (spin-polarised): from 15 s (44 atoms, 18 k-points, light settings) to 2.2 min (88 atoms, 36 k-points) on 16 vCPUs (AMD EPYC), summing to 13 min.", "r²SCAN+U single point (44 atoms, 18 k-points, light settings): 30 s on 4 vCPUs (AMD EPYC).", "r²SCAN+U search for the lowest filling of the orbitals (44 atoms, 4 k-points, spin-polarised, light settings): 6.2 min on 4 vCPUs (AMD EPYC).", "r²SCAN+U search for the lowest filling of the orbitals (88 atoms, 2 k-points, spin-polarised, light settings): 55 s on 16 vCPUs (AMD EPYC).", "r²SCAN+U relaxation, 3 runs (spin-polarised): from 42 s (44 atoms, 24 k-points, 6 steps) to 2.2 min (88 atoms, 16 k-points, 6 steps) on 16 vCPUs (AMD EPYC), summing to 3.7 min.", "r²SCAN+U single point with band energies, 2 runs (88 atoms, 36 k-points, spin-polarised): 4.4 min (bands at 35 k-points) and 7.4 min (bands at 58 k-points) on 16 vCPUs (AMD EPYC).", "Together these used 8.3 vCPU-hours."]}}